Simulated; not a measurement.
{"formula": "YbCrF6", "space_group": "R-3", "property": "relaxed structure and formation energy", "method": {"name": "r²SCAN+U (U = 1 eV on Cr)", "program": "dft", "known_error": "On oxides and halides with a U in our tests, it missed measured formation enthalpies by 0.03 eV per atom and volumes by 1% on average."}, "notes": ["The hull is built from a list of measured and predicted phases of these elements, in the same method. Most of those were relaxed by a learned potential and then loosely by DFT, which in a few left the potential's cell as it was.", "The energies of the metals with a U, and of O₂, F₂ and Cl₂, each have a shift that is fitted to measured formation enthalpies.", "In our tests on fluorides of Cr and Co, the method favoured the metal's higher valence by about 0.2 eV per metal atom, which bears on the energy above the hull.", "The formation energy is relative to fcc Yb, Cr's fitted energy and F₂'s fitted energy.", "r²SCAN binds trivalent Yb too weakly, by about 0.6 eV for each Yb atom beyond its usual error, and divalent YbCl₂ by 0.4, in our tests against measurement. It also puts Yb's filled 4f levels too high, which narrows the gap of a compound of divalent Yb or closes it.", "Beside the open 4f shell of trivalent Ce, Eu or Yb, the gap in r²SCAN+U usually opens at the 4f levels, and was 4 to 8 times too narrow in our tests on five oxides.", "r²SCAN+U can choose the wrong magnetic order, or give one to a crystal that really has none."], "caution": "Some of these results are doubtful; see the notes after them.", "values": {"formation_energy_eV_per_atom": -3.565, "energy_above_hull_meV_per_atom": 26, "band_gap_eV": 0.78, "gap_is_direct": false, "least_direct_gap_eV": 0.81, "density_g_per_cm3": 4.84, "volume_Å3_per_atom": 14.53, "magnetic_order": "ferrimagnetic", "kind_of_order_is_decided_in_this_method": false, "net_moment_μB_per_formula_unit": 2.0, "dimensions_of_bonding": 3, "is_polar": false, "nearest_neighbours_Å": {"Cr–F": 1.91, "Yb–F": 2.14}, "neighbours": {"Yb": "6 F at 2.14 Å [YbF₆ octahedron]", "Cr": "6 F at 1.91 Å [CrF₆ octahedron]", "F": "1 Cr at 1.91 Å and 1 Yb at 2.14 Å"}, "shortest_distances_of_other_pairs_Å": {"Yb–Cr": 3.88}, "lowest_mixture_of_other_formulas": [{"formula": "CrF3", "space_group": "R-3c", "share_of_atoms": 0.5, "formation_energy_eV_per_atom": -3.044, "structure_is_from": "the Materials Project"}, {"formula": "YbF3", "space_group": "Pnma", "share_of_atoms": 0.5, "formation_energy_eV_per_atom": -4.139, "structure_is_from": "the Materials Project"}], "energy_above_that_mixture_meV_per_atom": 26}, "structure": {"cell": {"a": 5.333, "c": 14.152}, "sites": [["Yb", "3a", 0, 0, 0], ["Cr", "3b", 0, 0, 0.5], ["F", "18f", 0.0222, 0.4011, 0.2451]], "relaxed_in": "r²SCAN+U (U = 1 eV on Cr)", "before_relaxation": {"source": "a guess, made by putting other elements into another crystal's structure, and relaxing or resizing it with learned potentials", "space_group": "R-3", "cell": {"a": 5.636, "c": 13.898}, "sites": [["Yb", "3a", 0, 0, 0], ["Cr", "3b", 0, 0, 0.5], ["F", "18f", 0.0212, 0.448, 0.2455]]}}, "notes_on_the_results": {"notes": ["DFT reaches this structure both by itself and after a learned potential has taken the relaxation's first steps. No distortion of lower symmetry was looked for, except any that an order of spins or orbitals brings, so the crystal may be unstable against one.", "Through its 6 F, Yb shares corners with 6 Cr. Through its 6 F, Cr shares corners with 6 Yb.", "Another structure of this formula, one built by analogy in space group R-3 too, lies 4 meV per atom above the crystal, which counts as a tie, and its volume is about 8% larger.", "The magnetic order is undecided, since the runs disagree on how the lowest states rank.", "In its magnetic order, a distortion strains the crystal by up to 1.1% and shifts atoms by up to 0.02 Å, which is averaged out in the structure that is given.", "Occupations of the d shells' natural orbitals, out of 1 for each spin, with U = 1 eV on Cr: Cr, majority 0.97 × 3, 0.24 × 2 and minority 0.19 × 2, 0.08 × 3.", "The band gap is indirect, from the zone-boundary point k = (0, 0, 1.5) to a point near k = (0.34, 0.28, 0.62). Both edges of the gap belong to the majority spin. The least direct gap within one spin lies at the zone-boundary point k = (0, 0, 1.5). Here k is in the reciprocal axes of the conventional cell.", "Its bands and formation energy have no values with spin–orbit coupling, since the further runs for that didn't find the crystal's gap again, even without the coupling. In r²SCAN+U their gaps are 0.74 eV with it and 0.73 eV without it, on their own k-mesh."]}, "run_times": {"relaxation_and_ground_state": ["The learned potential PET-OMat, first guess at the structure, which DFT may not use (8 atoms): 10 s on 4 vCPUs (AMD EPYC).", "r²SCAN+U single point, 12 runs (8 atoms): from 30 s (4×4×4 k-mesh, spin-polarised) to 3.4 min (400 k-points, spin-polarised, light settings) on 4 vCPUs (Intel Xeon), summing to 18 min.", "r²SCAN+U single point, 12 runs (spin-polarised): from 14 s (16 atoms, 196 k-points, light settings) to 17 min (16 atoms, 168 k-points) on 16 vCPUs, summing to 36 min.", "r²SCAN+U search for the lowest filling of the orbitals, 2 runs (8 atoms, 3×3×3 k-mesh, spin-polarised, light settings): 29 to 36 s each on 4 vCPUs (Intel Xeon).", "r²SCAN+U relaxation, 5 runs (spin-polarised): from 24 s (8 atoms, 7×7×7 k-mesh, 2 steps) to 22 min (16 atoms, 80 k-points, 8 steps) on 16 vCPUs, summing to 31 min.", "r²SCAN+U relaxation (16 atoms, 168 k-points, spin-polarised, 6 steps): 25 min on 32 vCPUs (Intel Xeon).", "r²SCAN+U relaxation, with its SCF unconverged, 2 runs (16 atoms, spin-polarised): 2.9 min (80 k-points) and 4.8 min (168 k-points) on 16 vCPUs (Intel Xeon).", "r²SCAN+U single point with band energies, 2 runs (8 atoms, 7×7×7 k-mesh, spin-polarised): 1.7 min (bands at 22 k-points) and 3.9 min (bands at 507 k-points) on 16 vCPUs.", "r²SCAN+U single point with band energies (8 atoms, 5×5×5 k-mesh, bands at 20 k-points, spin-polarised): 11 min on 4 vCPUs (Intel Xeon).", "r²SCAN+U+SOC single point with band energies (8 atoms, 5×5×5 k-mesh, bands at 20 k-points): 6.4 min on 16 vCPUs (Intel Xeon).", "Together these used 39 vCPU-hours."]}}